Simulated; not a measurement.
{"formula": "Mn2CrF6", "space_group": "P4_2/mnm", "property": "magnetic ground state among collinear orders", "method": {"name": "r²SCAN+U (U = 1.7 eV on Mn and 1 eV on Cr)", "program": "dft", "known_error": "On oxides and halides with a U in our tests, it told rightly whether a magnet has a net moment or is an antiferromagnet in 158 of 184, missed measured ordered moments by 0.3 μB on average, and gave an order to 10 of 11 that really have none. Its competing phases and elements may have used one too. Put on one zero, their energies agreed within 0.13 meV per atom in nine of ten, but about one magnetic run in fifty ended in another state."}, "notes": ["The moments are spins alone, and a site's is that within a sphere whose radius is about 0.4 of its atom's shortest bond.", "A label such as F1 counts that element's sites, in the structure's order.", "In our tests on five chlorides and bromides, the gap in r²SCAN with a U was up to 1.5 eV too narrow. We have tested no fluoride, whose gap may be several eV too narrow."], "caution": "Some of these results are doubtful; see the notes after them.", "values": {"magnetic_order": "antiferromagnetic", "kind_of_order_is_decided_in_this_method": true, "net_moment_μB_per_formula_unit": 0.0, "site_moments_μB": {"Mn": [4.22, -4.22], "Cr": [3.16, -3.16], "F1": [0.04, -0.04]}, "list_of_orders": [{"order": "the ground state's order (spins opposed in none of the Mn–Mn pairs at 3.39 Å, none of the Cr–Mn pairs at 3.39 Å, all at 3.79 Å and all of the Cr–Cr pairs at 6.11 Å)", "energy_meV_per_magnetic_atom": -10.7}, {"order": "spins opposed in all of the Mn–Mn pairs at 3.39 Å, half of the Cr–Mn pairs at 3.39 Å, half at 3.79 Å and none of the Cr–Cr pairs at 6.11 Å", "energy_meV_per_magnetic_atom": -8.2}, {"order": "spins opposed in none of the Mn–Mn pairs at 3.39 Å, half of the Cr–Mn pairs at 3.39 Å, half at 3.79 Å and none of the Cr–Cr pairs at 6.11 Å", "energy_meV_per_magnetic_atom": -8.1}, {"order": "Cr opposed to Mn (spins opposed in none of the Mn–Mn pairs at 3.39 Å, all of the Cr–Mn pairs at 3.39 Å, all at 3.79 Å and none of the Cr–Cr pairs at 6.11 Å)", "energy_meV_per_magnetic_atom": -2.4}, {"order": "parallel spins", "energy_meV_per_magnetic_atom": 0}]}, "structure": {"cell": {"a": 4.79, "c": 10.18}, "sites": [["Mn", "4e", 0, 0, 0.3334], ["Cr", "2a", 0, 0, 0], ["F", "4f", 0.2955, 0.2955, 0], ["F", "8j", 0.305, 0.305, 0.3309]], "relaxed_in": "r²SCAN+U (U = 1.7 eV on Mn and 1 eV on Cr)", "starting_structure": "a calculated one from the Alexandria database"}, "ground_state": {"method": "r²SCAN+U", "program": "dft", "energy_above_hull_meV_per_atom": 25}, "notes_on_the_results": {"notes": ["By their coarse meshes of k-points, the list's energies can be several meV off.", "The lowest calculated mixture of competing phases rests on the fitted energy of Cr, with which that metal's compounds are usually off by 0.1 eV for each of its atoms, and seldom by over 0.3. Alloys and other metal-rich compounds of Cr are left out in r²SCAN+U, and one of them might lower the mixture.", "Spins are parallel out to 3.39 Å, and opposed in all of the Cr–Mn pairs at 3.79 Å and in all of the Mn–Mn pairs at 3.79 Å. The spins form alternating (100) layers, 2.4 Å apart.", "This is the lowest state found from 19 collinear starts. The list's distances and energies, per Mn or Cr atom, are from rougher runs with fewer k-points, on the structure relaxed from parallel spins. With the full k-points, and relaxed only where that promised a gain, this state lies 10.7 meV per Mn or Cr atom below parallel spins. Relaxing this order promised next to no gain, so its structure is the one to which the parallel start relaxed. The list leaves out further states, from −8.0 up.", "The electrons with a U may settle in several states, and this is the lowest that a search found in this cell."]}}